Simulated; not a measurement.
{"formula": "CaRuO4", "space_group": "Pbcn", "property": "electric field gradients and quadrupole couplings", "method": {"name": "r²SCAN", "program": "dft", "known_error": "In our tests on 74 crystals, none a known magnet or with a U, 83 quadrupole couplings lay typically 10% from the measured ones, but small ones can be far off, and in four salts with nearly degenerate d orbitals Fe's Mössbauer splittings were mostly 1.6 to 3 times too large."}, "notes": ["The gradients are for atoms at rest. Vzz is the tensor's principal value of largest size. A coupling is the size of eQVzz/h, for the isotope's tabulated quadrupole moment Q (Stone, IAEA, INDC(NDS)-0833, 2021). A site's number counts its element's sites in the structure's order.", "The gradients are those of the magnetic state, whose order, uneven filling of the orbitals or slight distortion can give a site a gradient or an asymmetry that the structure's symmetry forbids. Where it makes a site's atoms differ, the largest is given. An NQR line leaves out the hyperfine field of that order, which would split it.", "The remaining notes are on the crystal's structure and ground state.", "r²SCAN can choose the wrong magnetic order, or give one to a crystal that really has none."], "caution": "Some of these results are doubtful; see the notes after them.", "structure": {"cell": {"a": 5.239, "b": 12.071, "c": 4.989}, "sites": [["Ca", "4c", 0, 0.1454, 0.25], ["Ru", "4c", 0, 0.4151, 0.25], ["O", "8d", 0.2172, 0.4659, 0.514], ["O", "8d", 0.1938, 0.3124, 0.0898]], "relaxed_in": "r²SCAN", "starting_structure": "a calculated one from the Open Quantum Materials Database"}, "values": {"sites": {"Ca": {"Vzz_1e21_V_per_m2": -0.98, "asymmetry": 0.62, "isotope": "43Ca", "quadrupole_coupling_size_MHz": 0.963, "highest_NQR_line_MHz": 0.198}, "Ru": {"Vzz_1e21_V_per_m2": 8.24, "asymmetry": 0.48, "isotope": "101Ru", "quadrupole_coupling_size_MHz": 91.7, "highest_NQR_line_MHz": 26.4}, "O1": {"Vzz_1e21_V_per_m2": 9.19, "asymmetry": 0.37, "Vzz_axis": "towards a neighbouring Ru", "isotope": "17O", "quadrupole_coupling_size_MHz": 5.69, "highest_NQR_line_MHz": 1.66}, "O2": {"Vzz_1e21_V_per_m2": -6.43, "asymmetry": 1.0, "isotope": "17O", "quadrupole_coupling_size_MHz": 3.98, "highest_NQR_line_MHz": 1.05}}}, "ground_state": {"method": "r²SCAN", "program": "dft", "energy_above_hull_meV_per_atom": 3, "magnetic_order": "antiferromagnetic"}, "notes_on_the_results": {"notes": ["By Löwdin's projections, O1's p orbital along the axis of Vzz holds 1.45 electrons, and the two across it 1.71 each on average; O2's p orbital along the axis of Vzz holds 1.70 electrons, and the two across it 1.54 each on average. These counts move charge from anions to cations, so they compare only between sites with like neighbours, and to about 0.03 electron. In our tests such counts followed large changes of a gradient, but not always those of about 10%.", "Where the asymmetry is near 1, Vzz's sign and axis say little.", "The remaining notes are on the crystal's structure and ground state.", "Without a U, the gap in r²SCAN of a compound with moments on an open d shell can be several times too narrow.", "The ground state leaves out spin–orbit coupling, which is strong on Ru, and can change or remove the moments, and with them the order and any gap."]}, "run_times": {"this_property": ["r²SCAN single point with electric field gradients (24 atoms, 150 k-points, spin-polarised): 41 s on 16 vCPUs (AMD EPYC).", "r²SCAN single point (24 atoms, 150 k-points, spin-polarised): 39 s on 16 vCPUs (AMD EPYC).", "Together these used 21 vCPU-minutes."]}}